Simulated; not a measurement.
{"formula": "Rh4Zn3Ge", "space_group": "I4/mmm", "property": "plasma frequency and Fermi velocity", "method": {"name": "r²SCAN", "program": "The DFT code and BoltzTraP2 26.3.1", "known_error": "In our tests on 28 metals, its plasma frequencies missed the measured ones by 13% in the median and were mostly too high, most of all in the magnets Fe and FeSn, at 1.7 and 2.6 times the measured."}, "notes": ["BoltzTraP2 interpolated the bands from 525 irreducible k-points. The sums over the Fermi surface are at 300 K, without spin–orbit coupling. The plasma frequency is Drude's, unscreened. All electrons are taken to have one mean free path λ, which isn't calculated. Correlations that make electrons heavier are left out."], "values": {"plasma_frequency_eV": 5.74, "rms_fermi_velocity_1e5_m_per_s": 7.68, "resistivity_times_mean_free_path_1e-16_ohm_m2": 12.2, "lowest_plasma_frequency_eV": 5.47, "highest_plasma_frequency_eV": 5.87, "resistivity_times_mean_free_path_along_best_axis_1e-16_ohm_m2": 11.7, "resistivity_times_mean_free_path_along_worst_axis_1e-16_ohm_m2": 13.3}, "structure": {"cell": {"a": 4.222, "c": 11.953}, "sites": [["Rh", "8g", 0, 0.5, 0.1219], ["Zn", "2a", 0, 0, 0], ["Zn", "4e", 0, 0, 0.2467], ["Ge", "2b", 0, 0, 0.5]], "relaxed_in": "r²SCAN", "starting_structure": "a calculated one from the Alexandria database"}, "ground_state": {"method": "r²SCAN", "program": "dft", "energy_above_hull_meV_per_atom": 8, "magnetic_order": "none"}, "notes_on_the_results": {"notes": ["The plasma frequency is 5.87 eV in the ab plane and 5.47 along c, with a root mean square of 5.74. On their own k-mesh, these sums have 0.28 states per eV and atom at the Fermi level.", "The resistivity times λ is 11.7 × 10⁻¹⁶ Ω m² in the ab plane and 13.3 along c, with a harmonic mean of 12.2.", "The remaining notes are on the crystal's structure and ground state.", "The crystal lies 8 meV per atom above another structure of this formula, one built by analogy with a form of Rh₄Zn₃In, in space group R-3m."]}, "run_times": {"this_property": ["r²SCAN single point with band energies, 2 runs (8 atoms, 400 k-points): 11 s (bands at 87 k-points) and 15 s (bands at 180 k-points) on 4 vCPUs (AMD EPYC).", "r²SCAN single point with band energies, 3 runs (8 atoms, 400 k-points): from 9 s to 20 s (both of those: bands at 320 k-points) on 16 vCPUs, summing to 41 s.", "BoltzTraP2, band interpolation and Boltzmann transport, 3 runs (8 atoms, 6 bands): from 12 s (525 irreducible k-points) to 14 s (180 irreducible k-points) on 4 vCPUs (AMD EPYC), summing to 40 s.", "Together these used 15 vCPU-minutes."]}}